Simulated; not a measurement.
{"formula": "RbBeI3", "space_group": "C2/m", "property": "Bader charges", "method": {"name": "r²SCAN+rVV10, with Bader's analysis of the density", "program": "our DFT code", "known_error": "In our tests on over 100 crystals, our DFT code's and VASP's mean charges of an element differed by 0.01 e in the median, and by about 0.3 e at most, in perchlorates, where our DFT code's match a calculation with all the electrons."}, "notes": ["A Bader charge is not an oxidation state: in a salt it's usually smaller, and in an alloy it also counts how the atoms share the space.", "Our own script averages the atoms' charges, and gives any maximum of the density on a bond between two like atoms of a non-metal or metalloid to those atoms.", "The values leave out spin–orbit coupling.", "The remaining notes are on the crystal's structure and ground state.", "The gap of a halide in r²SCAN+rVV10 is typically 25 to 35% too narrow, by our tests.", "With spin–orbit coupling a gap in r²SCAN+rVV10 is usually too narrow, so it needn't be nearer the real one than the gap without."], "values": {"mean_charges_e": {"Rb": 0.85, "Be": 1.62, "I": -0.82}, "mean_basin_volumes_Å3": {"Rb": 30.9, "Be": 2.6, "I": 51.3}}, "structure": {"cell": {"a": 12.401, "b": 10.182, "c": 5.948, "beta": 93.21}, "sites": [["Rb", "4i", 0.1711, 0, 0.7513], ["Be", "4g", 0, 0.3445, 0], ["I", "4i", 0.3957, 0, 0.2172], ["I", "8j", 0.1179, 0.2158, 0.2403]], "relaxed_in": "r²SCAN+rVV10", "starting_structure": "a calculated one from the Alexandria database"}, "ground_state": {"method": "r²SCAN+rVV10", "program": "our DFT code", "energy_above_hull_meV_per_atom": 6, "magnetic_order": "none"}, "run_times": {"this_property": ["Our DFT code, r²SCAN+rVV10 single point with Bader charges (10 atoms, 120 k-points): 13 s on 16 vCPUs (Intel Xeon)."]}}